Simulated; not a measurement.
{"formula": "Cr4OF11", "space_group": "P1", "property": "dielectric response", "method": {"name": "r²SCAN+U (U = 1 eV on Cr) finite displacements for the vibrations and the Born charges, by forces and Berry phases, and HSE06 perturbation theory for the electronic permittivity, at 0 K, in its magnetic order", "program": "dft", "known_error": "In our tests of this method on magnetic insulators in which HSE06 gave a value, most of them with a U, the electronic permittivity was typically 5% from the measured one (12 crystals, whose mean errors reached 10%), and the static one typically 7% (15, many measured at room temperature, whose mean errors reached 21%)."}, "notes": ["Perturbation theory here doesn't take r²SCAN with spin, so the electronic permittivity is HSE06's, on the same structure.", "The indices and the reflectance, at normal incidence, hold well below the gap and above the vibrations, and the polarisability is by Clausius and Mossotti's relation. A single permittivity is a mean over directions, and the single index and the reflectance follow from the mean electronic permittivity. The principal indices are listed lowest first, and the birefringence is their spread.", "Tensors have x along a and y in the plane of a and b, and a Born tensor is that of the atom at its site's listed position, with a row for each direction of the field. An element's sites are numbered in the structure's order.", "The listed frequencies are harmonic, at Γ and transverse, with each degenerate set given once. Stability away from Γ wasn't calculated.", "The static permittivity is for a cell that keeps its shape, so it leaves out any part from a piezoelectric strain.", "The remaining notes are on the crystal's structure and ground state.", "In our tests on five chlorides and bromides, the gap in r²SCAN with a U was up to 1.5 eV too narrow. We have tested no fluoride, whose gap may be several eV too narrow.", "r²SCAN+U can choose the wrong magnetic order, or give one to a crystal that really has none."], "caution": "Some of these results are doubtful; see the notes after them.", "structure": {"cell": {"a": 4.885, "b": 5.218, "c": 8.517, "alpha": 73.73, "beta": 89.5, "gamma": 62.49}, "sites": [["Cr", "1a", 0, 0, 0], ["Cr", "1a", 0.2333, 0.4691, 0.7656], ["Cr", "1a", 0.487, 0.9806, 0.5075], ["Cr", "1a", 0.7405, 0.4873, 0.2545], ["O", "1a", 0.1828, 0.2342, 0.9477], ["F", "1a", 0.1807, 0.233, 0.3164], ["F", "1a", 0.2448, 0.7353, 0.8795], ["F", "1a", 0.2282, 0.2319, 0.633], ["F", "1a", 0.297, 0.7278, 0.5702], ["F", "1a", 0.2993, 0.7362, 0.1935], ["F", "1a", 0.6782, 0.2349, 0.4465], ["F", "1a", 0.6791, 0.2365, 0.8133], ["F", "1a", 0.7454, 0.7346, 0.3816], ["F", "1a", 0.7362, 0.2358, 0.1288], ["F", "1a", 0.7976, 0.7318, 0.6991], ["F", "1a", 0.8038, 0.7405, 0.0645]], "relaxed_in": "r²SCAN+U (U = 1 eV on Cr)", "starting_structure": "a calculated one from the Alexandria database"}, "values": {"static_permittivity": 6.11, "electronic_permittivity": 2.97, "ionic_permittivity": 3.14, "refractive_index": 1.72, "principal_refractive_indices": [1.634, 1.647, 1.877], "birefringence": 0.243, "reflectance_below_the_gap": 0.07, "electronic_polarisability_Å3_per_formula_unit": 17.3, "static_permittivity_tensor": [[5.92, 0.06, -0.36], [0.06, 6.7, -0.48], [-0.36, -0.48, 5.72]], "electronic_permittivity_tensor": [[3.04, 0.26, -0.31], [0.26, 2.93, -0.25], [-0.31, -0.25, 2.94]], "born_charges_e": [{"site": "Cr1", "mean": 3.03, "tensor": [[2.67, -0.38, 1.13], [-0.83, 3.54, 0.38], [0.05, 0.19, 2.89]]}, {"site": "Cr2", "mean": 3.18, "tensor": [[3.43, -0.43, 0.44], [0, 3.69, 0.58], [0.74, 0.16, 2.42]]}, {"site": "Cr3", "mean": 3.72, "tensor": [[3.56, 0.21, 0.06], [-0.06, 3.67, -0.41], [-0.65, -0.11, 3.92]]}, {"site": "Cr4", "mean": 3.61, "tensor": [[3.22, -0.17, -0.94], [0.03, 3.69, -0.38], [0.6, -0.09, 3.93]]}, {"site": "O", "mean": -0.1, "tensor": [[0.06, 0.49, -0.49], [0.49, -0.35, -0.35], [-0.46, -0.31, 0]]}, {"site": "F1", "mean": -1.22, "tensor": [[-1.26, 0.5, -0.51], [0.7, -1.01, 0.6], [-0.82, 0.57, -1.38]]}, {"site": "F2", "mean": -1.17, "tensor": [[-0.54, -0.64, -0.49], [-0.03, -2.36, -1.2], [-0.07, -0.36, -0.61]]}, {"site": "F3", "mean": -1.16, "tensor": [[-0.57, 0.19, 0.1], [0.03, -1.65, -0.83], [-0.02, -1.07, -1.25]]}, {"site": "F4", "mean": -1.4, "tensor": [[-1.63, -0.73, 0.97], [-0.74, -1.07, 0.68], [0.9, 0.63, -1.48]]}, {"site": "F5", "mean": -1.17, "tensor": [[-1.18, 0.5, -0.5], [0.74, -1.01, 0.62], [-0.8, 0.57, -1.31]]}, {"site": "F6", "mean": -1.32, "tensor": [[-1.55, -0.71, 0.89], [-0.72, -1.03, 0.63], [0.84, 0.59, -1.4]]}, {"site": "F7", "mean": -1.12, "tensor": [[-2.05, 0.94, -1.17], [0.31, -0.64, 0.12], [-0.3, 0.12, -0.66]]}, {"site": "F8", "mean": -1.19, "tensor": [[-0.59, 0.18, 0.19], [0.01, -1.65, -0.73], [0.01, -1.03, -1.31]]}, {"site": "F9", "mean": -1.14, "tensor": [[-0.59, 0.33, 0.19], [0.05, -1.6, -0.8], [0.03, -1.04, -1.23]]}, {"site": "F10", "mean": -1.16, "tensor": [[-1.2, 0.5, -0.66], [0.77, -1.04, 0.55], [-0.91, 0.61, -1.23]]}, {"site": "F11", "mean": -1.41, "tensor": [[-1.77, -0.78, 0.8], [-0.77, -1.18, 0.55], [0.86, 0.6, -1.29]]}], "infrared_active_frequencies_cm-1": [134, 141, 149, 152, 162, 163, 182, 185, 203, 207, 211, 216, 251, 255, 260, 266, 275, 281, 287, 289, 302, 308, 341, 344, 352, 366, 377, 387, 406, 421, 447, 452, 497, 502, 507, 515, 521, 523, 526, 531, 534, 536, 582, 645, 653], "permittivity_that_each_adds": [0.01, 0.0, 0.01, 0.0, 0.0, 0.0, 0.01, 0.0, 0.03, 0.07, 0.01, 0.04, 0.0, 0.03, 0.01, 0.38, 0.03, 0.12, 0.05, 0.05, 0.06, 0.04, 0.0, 0.01, 0.02, 0.0, 0.01, 0.01, 0.0, 0.02, 0.02, 0.05, 0.21, 0.05, 0.36, 0.13, 0.05, 0.56, 0.21, 0.04, 0.19, 0.19, 0.07, 0.01, 0.0], "other_optical_frequencies_cm-1": [], "highest_polar_longitudinal_frequency_cm-1": 706}, "ground_state": {"method": "r²SCAN+U", "program": "dft", "energy_above_hull_meV_per_atom": 28, "magnetic_order": "ferromagnetic", "kind_of_order_is_decided_in_this_method": false}, "notes_on_the_results": {"notes": ["Of the 3.14 that the ions add to the mean permittivity, 0.56 comes from the vibration at 523 cm⁻¹ (kinetic energy 67% F and 28% Cr), 0.38 from that at 266 cm⁻¹ (66% F and 30% Cr) and 0.36 from that at 507 cm⁻¹ (83% F and 15% Cr). The polar vibrations' mean frequency, weighted by what each adds and taken over inverse squares, is 381 cm⁻¹. That leaves out those under 207 cm⁻¹, which together add only 0.07.", "The lowest optical vibration's kinetic energy is 75% F and 25% Cr, and the highest one's 80% F and 20% Cr.", "Where the gap without exact exchange is narrow or closed, as it is here, HSE06's electronic permittivity can be far off.", "For comparison, the crystal was relaxed again and calculated wholly in PBEsol, with a U of 2.8 eV on Cr. Its volume there is 0.3% larger. Its gap on the k-mesh is then 0.83 eV. That gives a mean electronic permittivity of 3.92 and a static one of 7.29, with the lowest vibration at 129 cm⁻¹. That relaxation, and any run in PBEsol with phonons or Berry phases, count in this record's times, but not in its values.", "The remaining notes are on the crystal's structure and ground state.", "The magnetic order is undecided, since the lowest states are too close to rank with confidence."]}, "run_times": {"this_property": ["r²SCAN+U finite-difference Γ-point phonons with their ground state (16 atoms, 140 k-points, spin-polarised): 20 min on 16 vCPUs (AMD EPYC).", "r²SCAN+U single point with Berry-phase polarisation, 97 runs (16 atoms, 280 k-points, spin-polarised): 32 to 62 s each on 16 vCPUs, summing to 75 min.", "HSE06 single point (16 atoms, 60 k-points, spin-polarised): 12 min on 16 vCPUs (AMD EPYC).", "HSE06 DFPT permittivity and Born charges with their ground state (16 atoms, 60 k-points, further k-points of its own for the field's response, spin-polarised): 7.4 min on 32 vCPUs (AMD EPYC).", "PBEsol+U single point, 4 runs (16 atoms, spin-polarised): from 14 s (32 k-points, light settings) to 28 s (60 k-points) on 4 vCPUs, summing to 87 s.", "PBEsol+U single point, 2 runs (16 atoms, spin-polarised): 29 s (224 k-points) and 30 s (256 k-points) on 16 vCPUs (AMD EPYC).", "PBEsol+U search for the lowest filling of the orbitals, 2 runs (16 atoms, 18 k-points, spin-polarised, light settings): 15 to 52 s each on 4 vCPUs.", "PBEsol+U relaxation (16 atoms, 108 k-points, spin-polarised, 6 steps): 32 s on 16 vCPUs (AMD EPYC).", "PBEsol+U single point with band energies, 2 runs (16 atoms, 224 k-points, spin-polarised): 28 s (bands at 38 k-points) and 49 s (bands at 359 k-points) on 16 vCPUs (AMD EPYC).", "PBEsol+U DFPT Γ-point phonons, permittivity and Born charges with their ground state (16 atoms, 140 k-points, further k-points of its own for the field's response, spin-polarised): 4.2 min on 16 vCPUs (AMD EPYC).", "Together these used 35 vCPU-hours."]}}